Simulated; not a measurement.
{"formula": "KCuMnTe3", "space_group": "P2_1/m", "property": "electric field gradients and quadrupole couplings", "method": {"name": "r²SCAN+rVV10", "program": "dft", "known_error": "In our tests on 74 crystals, none a known magnet or with a U, 83 quadrupole couplings lay typically 10% from the measured ones, but small ones can be far off, and in four salts with nearly degenerate d orbitals Fe's Mössbauer splittings were mostly 1.6 to 3 times too large."}, "notes": ["The gradients are for atoms at rest. Vzz is the tensor's principal value of largest size. A coupling is the size of eQVzz/h, for the isotope's tabulated quadrupole moment Q (Stone, IAEA, INDC(NDS)-0833, 2021). A site's number counts its element's sites in the structure's order.", "Spin–orbit coupling is left out, which can move the gradients at and beside Te. In our tests it moved some heavy elements' by next to nothing, and Bi's in Bi₂Se₃ by over half.", "The gradients are those of the magnetic state, whose order, uneven filling of the orbitals or slight distortion can give a site a gradient or an asymmetry that the structure's symmetry forbids. Where it makes a site's atoms differ, the largest is given. An NQR line leaves out the hyperfine field of that order, which would split it.", "The remaining notes are on the crystal's structure and ground state.", "r²SCAN+rVV10 can give a metal moments that are too large, or that the real one lacks, and can choose the wrong order."], "caution": "Some of these results are doubtful; see the notes after them.", "values": {"sites": {"K": {"Vzz_1e21_V_per_m2": -0.72, "asymmetry": 0.3, "isotope": "39K", "quadrupole_coupling_size_MHz": 1.05, "highest_NQR_line_MHz": 0.534}, "Cu": {"Vzz_1e21_V_per_m2": 1.46, "asymmetry": 0.64, "Vzz_axis": "at 21° to its shortest bond (to Te)", "isotope": "63Cu", "quadrupole_coupling_size_MHz": 7.77, "highest_NQR_line_MHz": 4.14}, "Mn": {"Vzz_1e21_V_per_m2": 0.7, "asymmetry": 0.58, "isotope": "55Mn", "quadrupole_coupling_size_MHz": 5.57, "highest_NQR_line_MHz": 1.58}, "Te1": {"Vzz_1e21_V_per_m2": 11.2, "asymmetry": 0.74}, "Te2": {"Vzz_1e21_V_per_m2": -17.7, "asymmetry": 0.58}, "Te3": {"Vzz_1e21_V_per_m2": -12.5, "asymmetry": 0.41}}}, "structure": {"cell": {"a": 9.062, "b": 4.031, "c": 9.865, "beta": 111.02}, "sites": [["K", "2e", 0.2181, 0.25, 0.2609], ["Cu", "2e", 0.0682, 0.25, 0.587], ["Mn", "2e", 0.6817, 0.25, 0.1518], ["Te", "2e", 0.1204, 0.25, 0.8682], ["Te", "2e", 0.5321, 0.25, 0.8568], ["Te", "2e", 0.7646, 0.25, 0.4462]], "relaxed_in": "r²SCAN+rVV10", "starting_structure": "a calculated one from the Alexandria database"}, "ground_state": {"method": "r²SCAN+rVV10", "program": "dft", "energy_above_hull_meV_per_atom": 35, "magnetic_order": "ferromagnetic"}, "notes_on_the_results": {"notes": ["By Löwdin's projections, Cu's d orbitals hold 9.79 electrons, and dxy + dx²−y² − (dxz + dyz)/2 − dz² is +0.04, with z along the axis of Vzz. These counts move charge from anions to cations, so they compare only between sites with like neighbours, and to about 0.03 electron. A positive imbalance makes Vzz more positive, but uneven p orbitals, which aren't counted, often outweigh it.", "At K, Mn, Te1, Te2 and Te3, a coarser mesh of k-points may change the gradient by up to a quarter, or by 0.04 × 10²¹ V/m² where it is small."]}, "run_times": {"this_property": ["r²SCAN+rVV10 single point with electric field gradients, 2 runs (12 atoms, spin-polarised): 1.9 min (270 k-points) and 3.4 min (560 k-points) on 16 vCPUs (Intel Xeon).", "r²SCAN+rVV10 single point (12 atoms, 336 k-points, spin-polarised): 2.4 min on 16 vCPUs (Intel Xeon).", "Together these used 2.1 vCPU-hours."]}}